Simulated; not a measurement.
{"formula": "Li2TlCoO4", "space_group": "I-42m", "property": "refractive index and optical absorption", "method": {"name": "r²SCAN+U by independent particles, moved to HSE06's gap, without excitons, local fields, phonons or spin–orbit coupling", "program": "dft", "known_error": "We have no test on magnets, and in our tests on 54 other crystals with direct gaps over 1.2 eV, it missed the refractive index measured below the gap by 3% on average."}, "notes": ["In a magnet one shift for all transitions is crude, and those within an ion's own shell, which colour many such crystals, are missing.", "The onsets share the error of HSE06's gap. In our tests on 44 magnetic insulators of 3d metals, HSE06 missed the measured gap, mostly an edge of absorption, by 0.7 eV on average, and was usually too wide.", "The remaining notes are on the crystal's structure and ground state.", "In our tests on oxides, the gap in r²SCAN with a U missed measured ones by 0.5 eV on average, and was about as often too wide as too narrow.", "r²SCAN+U can choose the wrong magnetic order, or give one to a crystal that really has none."], "caution": "The crystal's structure or ground state is in some doubt; see the notes after the results.", "structure": {"cell": {"a": 4.87, "c": 7.929}, "sites": [["Li", "4d", 0, 0.5, 0.25], ["Tl", "2a", 0, 0, 0], ["Co", "2b", 0, 0, 0.5], ["O", "8i", 0.2239, 0.2239, 0.3686]], "relaxed_in": "r²SCAN+U (U = 2.3 eV on Co)", "starting_structure": "a calculated one from the Alexandria database"}, "values": {"refractive_index_at_long_wavelengths": 2.14, "electronic_permittivity": 4.6, "refractive_index_at_589_nm": 2.31, "refractive_index_at_589_nm_by_polarisation": {"across c": 2.35, "along c": 2.23}, "birefringence_at_long_wavelengths": 0.101, "birefringence_at_589_nm": 0.114, "abbe_number": null, "onset_of_direct_absorption_at_1_per_μm_eV": 2.48, "onset_above_band_gap_eV": 0.57, "onset_of_direct_absorption_at_10_per_μm_eV": 3.16, "direct_absorption_at_589_nm_per_μm": 0, "efficiency_of_an_ideal_solar_cell_0.5_μm_thick_by_direct_absorption_percent": 9.3}, "ground_state": {"method": "r²SCAN+U", "program": "dft", "energy_above_hull_meV_per_atom": 103, "magnetic_order": "ferromagnetic", "kind_of_order_is_decided_in_this_method": false}, "notes_on_the_results": {"notes": ["Every transition is moved up by 1.05 eV, which makes the least direct gap 2.44 eV, as in HSE06. The band gap in HSE06 is 1.91 eV, and without a phonon or the flip of a spin nothing is absorbed between the two.", "The transition across r²SCAN+U's least direct gap, at Γ, is allowed: its Kane energy 2|p|²/m is 1.09 eV, as a mean over polarisations (0.00 across c and 3.3 along c). Another strong transition lies only 0.03 eV higher, and isn't counted.", "The polarisations' onsets lie close together: their spread, from where one reaches 1 per μm to where all do, is 0.03 eV.", "Up to 9 eV, the mean ε₂, smoothed by 0.1 eV, has peaks of 5.6 at 4.8 eV, 4.6 at 5.8 eV, 2.5 at 6.7 eV and 2.0 at 8.1 eV.", "The mean index rises by 0.2230 from 656 to 486 nm, for an Abbe number of 5.9, which doesn't count, since the crystal absorbs at or near those wavelengths.", "Sunlight (AM1.5G) offers 16.6 mA/cm² above the band gap of 1.91 eV, of which a film 500 nm thick on a mirror, with no reflection at its front, absorbs 6.4 by direct transitions. With only the radiative loss of a perfect absorber with that gap, a film's efficiency would be 9.3%.", "The remaining notes are on the crystal's structure and ground state.", "The magnetic order is undecided, since the lowest states are too close to rank with confidence.", "The gap depends on the order: in r²SCAN+U and on the same k-points, another state, with opposed spins and no net moment, has a gap that is 0.26 eV wider."]}, "run_times": {"this_property": ["HSE06 single point with band energies (8 atoms, 75 k-points, bands at 3 k-points, spin-polarised): 16 s on 16 vCPUs (AMD EPYC).", "r²SCAN+U single point with independent-particle optics (8 atoms, 8×8×8 k-mesh, 60 bands, k·p interpolation between the k-points, spin-polarised): 90 s on 4 vCPUs (Intel Xeon).", "r²SCAN+U single point with independent-particle optics (8 atoms, 8×8×8 k-mesh, 1 k-point for the optics, 16 empty bands, spin-polarised): 36 s on 4 vCPUs (AMD EPYC).", "Together these used 13 vCPU-minutes."]}}